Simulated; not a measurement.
{"material": "amorphous Sb₂₅Te₄₀Se₃₅", "family": "selector and phase-change alloys", "design": {"base": "Te", "second": "Sb", "second_percent": 25, "third": "Se", "third_percent": 35, "fourth": null, "fourth_percent": 0}, "nominal_atomic_percent": {"Sb": 25.0, "Se": 35.0, "Te": 40.0}, "method": "One cell of this glass, which learned potentials quenched from the melt and DFT then relaxed. One cell's values scatter about the glass's. The melts were cooled under a load, which was chosen to bring six trial glasses near their measured densities. So fast a quench leaves more disorder than a real glass has, and the composition may really crystallise or unmix. VASP then calculated the cells in r²SCAN+rVV10 at one k-point, without spin. A cell counts as relaxed if no force is over 0.15 eV/Å. A learned potential proposes how the ions follow a strain or a field, and directions in which it slides are pinned. That can leave one cell's modulus a fifth too high. The moduli are Voigt's averages, an upper bound. Neighbours are counted within 0.4 Å of the sum of their covalent radii but not across four-membered rings, and their means are over the atoms. The mean bond length averages each kind of bond's median. The formation energy is from the elements' crystals and molecules, whose runs had their own cutoff and k-meshes, with no correction. The electrons' responses are plain r²SCAN's. The spectrum is of independent electrons on a finer mesh, with the empty bands raised by HSE06's shift. Tauc's line is fitted where α is 100,000 to 400,000 per cm. The index is at 1550 nm, from that spectrum alone. The index leaves out the defects' absorption, below the Tauc gap or under 0.25 eV in r²SCAN. A nearly gapless cell's index can be a fifth from the others'.", "check_against_measurements": {"summary": "Against measurements on chalcogenide films and glasses, this method's mean error, and its root-mean-square error in a change, were: density 3% low and 4% (32 cases, and 1 with no value); Young's modulus 14% low and 20% (32 cases); index 7% high and 11% (18 cases); dielectric constant κ 4% high and 24% (8 cases, and 2 with no value); Tauc gap 22% low and 29% (27 cases). Over amorphous materials of all sorts, they were 1% high and 2% for 50 bond lengths, and 1% high and 13% for 53 coordination numbers. Between like materials the Tauc gap did no better than predicting no change. There were too few cases to judge dielectric constant κ. No formation energy or thermal conductivity was compared.", "properties": {"density": {"bar": "met", "least_change_taken_as_resolved": "10%"}, "Young's modulus": {"bar": "missed, with an error in a change of 20%, against a bar of 13% and 44% for predicting no change", "least_change_taken_as_resolved": "22%"}, "refractive index": {"bar": "missed, with an error in a change of 11%, against a bar of 3.5% and 22% for predicting no change", "least_change_taken_as_resolved": "13%"}, "mean bond length": {"bar": "missed, with an error in a change of 2.7% among films, against a bar of 2% and 22% for predicting no change", "least_change_taken_as_resolved": "4%"}, "mean coordination number": {"bar": "missed, with an error in a change of 13% (15% among films), against a bar of 10% and 69% for predicting no change", "least_change_taken_as_resolved": "17%"}}, "failed": {"Tauc gap, between like materials": "an error in a change of 29%, against a bar of 9% and 24% for predicting no change"}}, "atoms_in_the_cell": {"Sb": 24, "Se": 34, "Te": 39}, "density_g_per_cm3": 5.631, "youngs_modulus_gpa": 18.431, "mean_coordination": 2.619, "mean_bond_length_angstrom": 2.769, "formation_energy_ev_per_atom": -0.046, "bulk_modulus_gpa": 17.809, "shear_modulus_gpa": 6.942, "failures": [], "structure_from_the_learned_potential": {"cubic_cell_side_angstrom": 14.511, "positions_angstrom": {"Sb": [[1.773, 0.421, 6.554], [3.407, 7.358, 5.573], [6.649, 1.679, 13.817], [6.146, 11.568, 9.078], [4.071, 11.308, 5.788], [10.009, 12.903, 2.532], [0.191, 10.278, 5.442], [3.552, 3.746, 6.168], [1.908, 0.165, 14.137], [14.319, 3.565, 7.315], [9.077, 12.936, 12.654], [10.262, 2.12, 12.255], [8.005, 12.314, 5.787], [12.62, 12.978, 10.164], [5.603, 0.85, 7.273], [6.112, 11.956, 2.146], [11.434, 3.516, 2.087], [11.133, 4.969, 8.689], [7.353, 4.101, 2.44], [2.31, 11.487, 2.226], [11.082, 9.618, 4.918], [12.023, 13.152, 6.546], [10.262, 9.364, 11.242], [7.51, 4.152, 7.153]], "Se": [[9.556, 2.911, 8.139], [12.609, 11.501, 3.968], [12.967, 8.127, 6.064], [5.688, 5.518, 3.908], [9.22, 2.366, 0.132], [13.813, 1.23, 6.141], [2.296, 9.226, 7.002], [3.805, 12.448, 8.514], [9.487, 4.729, 10.878], [9.633, 14.237, 4.763], [0.31, 14.465, 10.133], [2.759, 1.606, 4.535], [6.59, 4.198, 12.78], [11.756, 0.815, 1.638], [2.225, 2.635, 8.227], [7.54, 13.839, 8.18], [7.025, 2.184, 5.531], [12.876, 3.174, 9.454], [8.522, 10.762, 3.474], [4.378, 9.949, 3.414], [4.158, 6.017, 7.655], [11.089, 14.43, 8.68], [14.108, 12.032, 7.867], [1.004, 8.86, 3.282], [3.891, 13.517, 1.532], [10.472, 11.014, 7.098], [10.473, 6.33, 2.251], [9.487, 11.674, 10.352], [2.692, 10.52, 13.937], [8.19, 0.713, 11.349], [7.905, 13.76, 1.136], [1.765, 5.345, 5.086], [6.379, 10.115, 6.841], [1.655, 12.554, 4.663]], "Te": [[7.929, 8.289, 12.479], [3.78, 2.025, 12.729], [7.18, 6.828, 9.673], [13.171, 8.297, 0.043], [4.089, 0.232, 10.575], [13.341, 9.3, 9.143], [9.42, 6.553, 4.556], [10.348, 6.059, 12.935], [12.124, 5.062, 5.557], [10.778, 10.828, 14.259], [9.288, 8.26, 8.68], [2.593, 12.601, 12.102], [5.858, 3.041, 9.138], [13.921, 0.199, 2.869], [13.123, 7.799, 2.801], [14.268, 11.36, 12.6], [5.673, 13.563, 4.578], [2.83, 5.215, 11.11], [12.401, 4.237, 13.568], [3.552, 4.579, 0.926], [1.293, 6.309, 9.09], [1.032, 3.101, 0.814], [0.06, 1.42, 12.215], [6.342, 5.711, 0.279], [6.98, 7.749, 3.801], [14.082, 3.9, 3.086], [5.451, 2.125, 1.953], [4.014, 7.527, 12.093], [5.463, 12.707, 12.351], [0.972, 9.647, 10.824], [11.714, 14.122, 12.828], [2.647, 7.244, 0.497], [13.252, 6.703, 10.301], [4.962, 8.585, 9.582], [10.636, 2.851, 4.832], [5.268, 10.249, 14.047], [0.275, 6.161, 13.859], [14.336, 12.717, 0.977], [8.639, 9.313, 0.517]]}}, "structure_relaxed_by_dft": {"cubic_cell_side_angstrom": 14.614, "positions_angstrom": {"Sb": [[1.665, 0.354, 6.563], [3.396, 7.349, 5.457], [6.587, 1.719, 13.804], [6.193, 11.465, 9.068], [4.093, 11.267, 5.765], [9.994, 12.995, 2.584], [0.201, 10.331, 5.533], [3.527, 3.779, 6.202], [2.069, 0.454, 14.053], [14.464, 3.623, 7.389], [9.102, 12.941, 12.883], [10.233, 2.095, 12.681], [8.074, 12.444, 5.868], [12.69, 13.103, 10.278], [5.602, 0.86, 7.442], [6.126, 12.059, 2.23], [11.407, 3.592, 1.879], [11.242, 4.98, 8.676], [7.372, 3.797, 2.579], [2.258, 11.694, 2.239], [11.19, 9.675, 5.053], [12.133, 13.202, 6.626], [10.262, 9.419, 11.314], [7.659, 4.147, 7.097]], "Se": [[9.72, 2.872, 8.018], [12.752, 11.481, 4.063], [13.099, 8.295, 6.371], [5.875, 5.249, 4.262], [9.273, 2.206, 0.557], [13.842, 1.239, 6.208], [2.342, 9.185, 6.977], [3.789, 12.277, 8.637], [9.671, 4.691, 10.81], [9.728, 14.339, 4.863], [0.241, 0.019, 10.204], [2.61, 1.563, 4.495], [6.925, 4.262, 13.013], [12.329, 1.102, 1.578], [2.192, 2.599, 8.242], [7.542, 13.872, 8.231], [6.964, 2.14, 5.569], [12.984, 3.186, 9.467], [8.732, 10.867, 3.494], [4.269, 9.968, 3.404], [4.187, 6.026, 7.573], [11.163, 14.474, 8.732], [14.232, 12.048, 7.969], [0.965, 8.799, 3.388], [3.973, 13.515, 1.502], [10.567, 11.086, 7.198], [10.428, 6.348, 1.811], [9.454, 11.746, 10.547], [2.696, 10.555, 14.057], [8.236, 0.73, 11.604], [7.858, 13.896, 1.297], [1.721, 5.343, 5.098], [6.352, 10.063, 6.796], [1.602, 12.634, 4.695]], "Te": [[7.846, 8.408, 12.533], [4.048, 2.031, 12.416], [7.321, 6.729, 9.735], [13.406, 8.365, 0.064], [4.103, 14.582, 10.311], [13.464, 9.361, 9.279], [9.401, 6.66, 4.067], [10.606, 6.106, 12.794], [12.154, 5.118, 5.456], [10.779, 10.79, 14.457], [9.328, 8.352, 8.76], [2.483, 12.641, 12.277], [5.958, 3.121, 9.115], [14.569, 1.282, 2.95], [13.272, 7.851, 2.754], [14.3, 11.766, 12.951], [5.715, 13.618, 4.647], [2.854, 5.228, 11.173], [12.559, 4.332, 13.668], [3.779, 4.66, 0.983], [1.3, 6.265, 9.114], [1.086, 3.081, 0.937], [0.162, 1.589, 12.233], [6.492, 5.675, 0.471], [6.784, 7.569, 3.61], [13.965, 4.352, 3.157], [5.24, 2.137, 1.895], [4.126, 7.523, 12.175], [5.41, 12.723, 12.259], [0.733, 9.766, 11.294], [11.673, 14.213, 13.024], [2.862, 7.412, 0.453], [13.391, 6.717, 10.322], [5.104, 8.462, 9.638], [10.486, 3.04, 4.649], [5.249, 10.312, 14.102], [0.504, 6.264, 14.032], [0.064, 13.437, 1.167], [8.514, 9.38, 0.484]]}}, "run_times": ["melt and quench on a learned NEP in LAMMPS, and an anneal on PET-MAD-S 1.6, 6 runs (97 to 103 atoms): 883 to 1,816 s each on 4 vCPUs (AMD EPYC).", "r²SCAN+rVV10 relaxation in VASP, 6 runs (97 to 103 atoms): 987 to 3,254 s each on 16 vCPUs (AMD EPYC, Intel Xeon).", "r²SCAN response to a field in VASP, 2 runs (97 to 103 atoms): 3,236 to 3,530 s each on 16 vCPUs (AMD EPYC).", "r²SCAN+rVV10 force constants in VASP, 2 runs (97 to 103 atoms): 780 to 1,179 s each on 16 vCPUs (AMD EPYC).", "r²SCAN+rVV10 elastic constants in VASP, 6 runs (97 to 103 atoms): 1,278 to 1,888 s each on 16 vCPUs (AMD EPYC).", "HSE06 levels in VASP, 4 runs (97 to 103 atoms): 188 to 360 s each on 16 vCPUs (AMD EPYC).", "r²SCAN optical spectrum in VASP, 4 runs (97 to 103 atoms): 499 to 808 s each on 16 vCPUs (AMD EPYC, Intel Xeon).", "r²SCAN response to a field in VASP, with no result, 2 runs: 93 to 10,857 s each on 16 vCPUs (AMD EPYC)."]}